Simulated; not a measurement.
{"formula": "Tm3Pd4Ge4", "space_group": "Immm", "property": "orbital make-up of the electronic states", "method": {"name": "r²SCAN, with Löwdin's projections of the states", "program": "our DFT code", "known_error": "In our tests on 61 crystals, our DFT code and VASP agreed within 0.05 eV on a centre and 1 point on a share nine times in ten, but another choice of orbitals often changes a share by 10 to 60% of itself, and typically moves a centre by 0.1 eV, or by 0.3 for an early metal's d and 0.7 for a metal's p."}, "notes": ["Our DFT code projects the states on free atoms' orbitals, made orthogonal by Löwdin's method, and our own script averages over energy, so counts and shares are approximate.", "A shell's centre is the mean energy of the middle 80% of its filled states, over all its element's atoms, and its marks are the means around their 10% and 90% points. Its count includes its share of the bonds, so a formally empty shell has one too.", "Energies are from the Fermi level, and states are counted down to −12 eV, or −17 for Tm 5d, Ge 4s and Ge 4p. A shell may have gaps between its marks, so its centre is a mean and needn't be a level. Weight in a distant band can pull a mark far out, and the centre too.", "Densities of states are of both spins, and are converged to about 5%, except beside narrow peaks and in dips. Those at the Fermi level are averaged over about 0.1 eV, so beside a steep edge they take in its tail.", "The rest of the states lies in shells that aren't named, such as most elements' outer s, or in no orbital, as between the atoms. Most metals' empty p shells aren't projected on, so their neighbours' counts and shares take in part of that weight.", "The d shell of Tm is wide enough to take in part of the neighbours' states, so its weight in the filled states and at the Fermi level can be too high.", "The remaining notes are on the crystal's structure and ground state.", "Tm is calculated as trivalent, with its 4f electrons held in the core, so their moment and levels are left out. Its PAW file is pslibrary's, regenerated with an added f projector that was set by agreement with VASP."], "values": {"filled_shells": {"Tm 5d": {"electrons_per_atom": 2.1, "centre_eV": -2.83, "lower_mark_eV": -8.1, "upper_mark_eV": -0.4}, "Pd 4d": {"electrons_per_atom": 9.2, "centre_eV": -3.65, "lower_mark_eV": -5.2, "upper_mark_eV": -2.0}, "Ge 4s": {"electrons_per_atom": 1.3, "centre_eV": -9.12, "lower_mark_eV": -10.4, "upper_mark_eV": -3.9}, "Ge 4p": {"electrons_per_atom": 3.0, "centre_eV": -3.17, "lower_mark_eV": -5.7, "upper_mark_eV": -0.6}}, "states_at_the_fermi_level_per_eV_per_atom": 0.55, "mean_states_per_eV_per_atom_in_ranges_from_the_fermi_level": {"−1.5 to 0 eV": 0.5, "−0.3 to 0 eV": 0.42, "0 to 0.3 eV": 0.48, "0 to 1.5 eV": 0.31}, "shares_at_the_fermi_level_percent": {"Ge 4p": 35, "Tm 5d": 31, "Pd 4d": 27, "Ge 4s": 2, "the rest": 6}, "states_at_the_fermi_level_per_eV_per_atom_of_its_element": {"Tm 5d": 0.62, "Pd 4d": 0.41, "Ge 4s": 0.023, "Ge 4p": 0.53}}, "structure": {"cell": {"a": 4.115, "b": 7.029, "c": 13.781}, "sites": [["Tm", "2a", 0, 0, 0], ["Tm", "4j", 0.5, 0, 0.3739], ["Pd", "8l", 0, 0.2986, 0.3246], ["Ge", "4h", 0, 0.1875, 0.5], ["Ge", "4i", 0, 0, 0.2182]], "relaxed_in": "r²SCAN", "starting_structure": "a measured one from the Crystallography Open Database"}, "ground_state": {"method": "r²SCAN", "program": "our DFT code", "energy_above_hull_meV_per_atom": 0, "magnetic_order_without_4f_moments": "none"}, "notes_on_the_results": {"notes": ["Within 1.5 eV of the Fermi level the density of states, per eV and atom and averaged over about 0.1 eV, is highest (0.64) at −1.25 eV. Within 1.5 eV of the Fermi level it is lowest (0.18) at +1.40 eV."]}, "run_times": {"this_property": ["Our DFT code, r²SCAN single point with density of states (11 atoms, 9×9×9 k-mesh, 17×17×17 k-mesh for the density of states): 85 s on 16 vCPUs (AMD EPYC)."]}}